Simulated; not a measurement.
{"formula": "Sr8Pt2Au", "space_group": "C2/m", "property": "relaxed structure and formation energy", "method": {"name": "r²SCAN", "program": "our DFT code", "known_error": "On alloys and other crystals with few anions or none in our tests, it missed measured formation enthalpies by 0.05 eV per atom and volumes by 1.5% on average. Its competing phases and elements may have used any of our builds. Put on one zero, their energies agreed within 0.13 meV per atom in nine of ten, but about one magnetic run in fifty ended in another state."}, "notes": ["A learned potential took the relaxation's first steps, and DFT finished it. No distortion of lower symmetry was looked for, except any that an order of spins or orbitals brings, so the crystal may be unstable against one.", "The values with spin–orbit coupling rest on a further run, with no atom moved. All the others leave it out. In our tests on six compounds, our DFT code and VASP differed by 0.01 eV per atom on average in the coupling's effect on the formation energy.", "The hull is built from a list of measured and predicted phases of these elements, in the same method. Most of those were relaxed by a learned potential and then loosely by DFT, which in a few left the potential's cell as it was.", "In our tests the cohesive energies of 22 transition metals missed by 0.4 eV per atom on average, and a compound carries its elements' errors in proportion.", "The states at the Fermi level are averaged over about 0.1 eV.", "A label such as Sr1 counts that element's sites, in the structure's order.", "The formation energy is relative to fcc Sr (ferromagnetic in r²SCAN, unlike the real metal; the moments lower that metal by about 8 meV per Sr atom), fcc Pt and fcc Au.", "Our list of phases has no other structure of this formula, so none was compared."], "structure": {"cell": {"a": 13.238, "b": 9.5, "c": 7.491, "beta": 107.1}, "sites": [["Sr", "4i", 0.1414, 0, 0.7454], ["Sr", "4i", 0.4256, 0, 0.2453], ["Sr", "8j", 0.1504, 0.209, 0.2678], ["Pt", "4i", 0.3098, 0, 0.5421], ["Au", "2a", 0, 0, 0]], "relaxed_in": "r²SCAN", "before_relaxation": {"source": "a calculated one from the Alexandria database", "space_group": "C2/m", "cell": {"a": 13.279, "b": 9.536, "c": 7.475, "beta": 107.11}, "sites": [["Sr", "4i", 0.1391, 0, 0.7392], ["Sr", "4i", 0.4262, 0, 0.242], ["Sr", "8j", 0.1523, 0.2093, 0.2649], ["Pt", "4i", 0.3115, 0, 0.5424], ["Au", "2a", 0, 0, 0]]}}, "values": {"formation_energy_eV_per_atom": -0.542, "energy_above_hull_meV_per_atom": 34, "cohesive_energy_eV_per_atom": 3.19, "band_gap_eV": 0.0, "states_at_fermi_level_per_eV_per_atom": 0.63, "unenhanced_sommerfeld_coefficient_mJ_per_K2_per_mol_of_atoms": 1.48, "density_g_per_cm3": 4.75, "volume_Å3_per_atom": 40.93, "magnetic_order": "none", "formation_energy_with_spin_orbit_eV_per_atom": -0.519, "band_gap_with_spin_orbit_eV": 0.0, "states_at_fermi_level_with_spin_orbit_per_eV_per_atom": 0.64, "dimensions_of_bonding": 3, "is_polar": false, "nearest_neighbours_Å": {"Sr–Au": 3.04, "Sr–Pt": 3.05}, "neighbours": {"Sr1": "1 Au at 3.04 Å, 1 Pt at 3.05 Å (Au–Sr–Pt 172°) and 2 Sr at 3.93 Å", "Sr2": "2 Pt at 3.05 and 3.40 Å (109° apart) and 1 Sr at 3.74 Å", "Sr3": "2 Pt at 3.08 and 3.17 Å, 1 Au at 3.10 Å and 5 Sr at 3.78 to 4.12 Å", "Pt": "7 Sr at 3.05 to 3.40 Å", "Au": "6 Sr (2 at 3.04 and 4 at 3.10 Å) [octahedron, angles 80 to 100°]"}, "lowest_mixture_of_other_formulas": [{"formula": "Sr3Pt", "space_group": "P6_322", "share_of_atoms": 0.727, "formation_energy_eV_per_atom": -0.571, "structure_is_from": "OQMD"}, {"formula": "Sr2Au", "space_group": "Pbca", "share_of_atoms": 0.273, "formation_energy_eV_per_atom": -0.59, "structure_is_by_analogy": true}], "energy_above_that_mixture_meV_per_atom": 34}, "notes_on_the_results": {"notes": ["No moments survive from a start with parallel spins."]}, "run_times": {"relaxation_and_ground_state": ["The learned potential PET-MAD, first guess at the structure, which DFT may not use (11 atoms): 12 s on 4 vCPUs (Intel Xeon).", "Our DFT code, r²SCAN single point, 2 runs (11 atoms): 24 s (75 k-points, light settings) and 73 s (24 k-points, spin-polarised) on 4 vCPUs (Intel Xeon).", "Our DFT code, r²SCAN single point (11 atoms, 75 k-points, spin-polarised, light settings): 9 s on 16 vCPUs (AMD EPYC).", "Our DFT code, r²SCAN relaxation, 2 runs (11 atoms): 15 s (105 k-points, 6 steps) and 22 s (196 k-points, 3 steps) on 16 vCPUs.", "Our DFT code, r²SCAN single point with band energies (11 atoms, 105 k-points, bands at 172 k-points): 18 s on 16 vCPUs (AMD EPYC).", "Our DFT code, r²SCAN single point with density of states (11 atoms, 45 k-points, 360-point k-mesh for the density of states): 8 s on 16 vCPUs (AMD EPYC).", "Our DFT code, r²SCAN+SOC single point with density of states (11 atoms, 45 k-points, 360-point k-mesh for the density of states): 93 s on 16 vCPUs (Intel Xeon).", "Together these used 51 vCPU-minutes."]}}